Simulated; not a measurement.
{"formula": "MnCo", "space_group": "Pm-3m", "property": "relaxed structure and formation energy", "method": {"name": "r²SCAN", "program": "dft", "known_error": "On magnetic metals in our tests, it missed measured formation enthalpies by 0.08 eV per atom and volumes by 2% on average. Its competing phases and elements may have used any of our builds. Put on one zero, their energies agreed within 0.13 meV per atom in nine of ten, but about one magnetic run in fifty ended in another state."}, "notes": ["A learned potential took the relaxation's first steps, and DFT finished it. No distortion of lower symmetry was looked for, except any that an order of spins or orbitals brings, so the crystal may be unstable against one.", "The hull is built from a list of measured and predicted phases of these elements, in the same method. Most of those were relaxed by a learned potential and then loosely by DFT, which in a few left the potential's cell as it was.", "In our tests the cohesive energies of 22 transition metals missed by 0.4 eV per atom on average, and a compound carries its elements' errors in proportion.", "The states at the Fermi level are averaged over about 0.1 eV.", "The formation energy is relative to antiferromagnetic δ-Mn (lower in r²SCAN than its usual form) and ferromagnetic fcc Co (lower in r²SCAN than its usual form).", "The relaxed crystal is itself among the listed phases, one from the Materials Project.", "r²SCAN puts the magnetic metals Cr, Fe and Co too low in energy beside many of their compounds, so one that has been made can seem unstable, most of all where that element is among its competing phases. In our tests, the formation energies of CoSb, Co₂P, Zr₂Co, HfCo₂, FeGe, FeSi and Cr₃Si lay about 0.1 to 0.2 eV per atom above measured ones, but those of Pt's alloys with Cr or Fe (CrPt₃, FePt, FePt₃ and Fe₃Pt) lay about as far below.", "r²SCAN can give a metal moments that are too large, or that the real one lacks, and can choose the wrong order.", "r²SCAN's large moments on Mn made several metals' volumes over 5% too large in our tests."], "caution": "Some of these results are doubtful; see the notes after them.", "structure": {"cell": {"a": 2.841}, "sites": [["Mn", "1a", 0, 0, 0], ["Co", "1b", 0.5, 0.5, 0.5]], "relaxed_in": "r²SCAN", "before_relaxation": {"source": "a calculated one from the Alexandria database", "space_group": "P4/mmm", "cell": {"a": 2.45, "c": 3.521}, "sites": [["Mn", "1a", 0, 0, 0], ["Co", "1d", 0.5, 0.5, 0.5]]}}, "values": {"formation_energy_eV_per_atom": -0.118, "energy_above_hull_meV_per_atom": 71, "cohesive_energy_eV_per_atom": 4.1, "band_gap_eV": 0.0, "states_at_fermi_level_per_eV_per_atom": 0.74, "unenhanced_sommerfeld_coefficient_mJ_per_K2_per_mol_of_atoms": 1.75, "density_g_per_cm3": 8.25, "volume_Å3_per_atom": 11.47, "magnetic_order": "ferromagnetic", "kind_of_order_is_decided_in_this_method": true, "net_moment_μB_per_formula_unit": 4.04, "dimensions_of_bonding": 3, "is_polar": false, "nearest_neighbours_Å": {"Mn–Co": 2.46}, "neighbours": {"Mn": "8 Co at 2.46 Å and 6 Mn at 2.84 Å", "Co": "8 Mn at 2.46 Å and 6 Co at 2.84 Å"}, "lowest_mixture_of_other_formulas": [{"formula": "MnCo2", "space_group": "Cmmm", "share_of_atoms": 0.5, "formation_energy_eV_per_atom": -0.151, "structure_is_from": "our own calculations"}, {"formula": "Mn2Co", "space_group": "I4/mmm", "share_of_atoms": 0.5, "formation_energy_eV_per_atom": -0.227, "structure_is_from": "our own calculations"}], "energy_above_that_mixture_meV_per_atom": 71}, "notes_on_the_results": {"notes": ["The crystal's relaxation moved far from the starting structure.", "The crystal's relaxation began in space group P4/mmm with 2 atoms in the primitive cell, and ended within 0.03 Å of the higher symmetry of space group Pm-3m.", "No other structure of this formula was found to lie lower."]}, "run_times": {"relaxation_and_ground_state": ["The learned potential PET-OMat, first guess at the structure, which DFT may not use (2 atoms): 7 s on 4 vCPUs (Intel Xeon).", "r²SCAN single point, 16 runs (spin-polarised): from 8 s (2 atoms, 392 k-points) to 19 s (4 atoms, 1,152 k-points, light settings) on 4 vCPUs (Intel Xeon), summing to 3.5 min.", "r²SCAN single point, 3 runs (8 atoms, 576 k-points, spin-polarised, light settings): 11 to 14 s each on 16 vCPUs, summing to 39 s.", "r²SCAN relaxation, 2 runs (2 atoms, 3,920 k-points, spin-polarised): 20 s (4 steps) and 31 s (10 steps) on 4 vCPUs (Intel Xeon).", "r²SCAN relaxation, 11 runs (spin-polarised): from 9 s (8 atoms, 420 k-points, 9 steps) to 33 s (4 atoms, 4,394 k-points, 5 steps) on 16 vCPUs, summing to 3.1 min.", "r²SCAN single point with band energies (2 atoms, 9,248 k-points, bands at 693 k-points, spin-polarised): 27 s on 4 vCPUs (Intel Xeon).", "Together these used 80 vCPU-minutes."]}}